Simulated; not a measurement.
{"formula": "RbCeTiS4", "space_group": "P2_1/m", "property": "refractive index and optical absorption", "method": {"name": "r²SCAN+rVV10 by independent particles, moved to HSE06's gap, without excitons, local fields, phonons or spin–orbit coupling", "program": "dft", "known_error": "We have no test on magnets, and in our tests on 54 other crystals with direct gaps over 1.2 eV, it missed the refractive index measured below the gap by 3% on average."}, "notes": ["Spin–orbit coupling, which is left out, splits a partly filled f shell, and may change the gap and this spectrum markedly.", "The onsets share the error of HSE06's gap. We have no test on such magnets, and in our tests on 44 magnetic insulators of 3d metals HSE06 missed the measured gap by 0.7 eV on average.", "Coordinates of k are in the reciprocal axes of the conventional cell.", "The remaining notes are on the crystal's structure and ground state.", "r²SCAN leaves the 4f electron of trivalent Ce at the Fermi level, which can make an insulator a metal. A partly filled 4f shell has several states in r²SCAN, and a calculation can end in one that is up to 0.1 eV per atom above the lowest.", "r²SCAN+rVV10 can choose the wrong magnetic order, or give one to a crystal that really has none."], "caution": "Some of these results are doubtful; see the notes after them.", "structure": {"cell": {"a": 6.791, "b": 6.662, "c": 8.978, "beta": 108.38}, "sites": [["Rb", "2e", 0.2269, 0.25, 0.4373], ["Ce", "2e", 0.2714, 0.25, 0.9482], ["Ti", "2e", 0.7187, 0.25, 0.8209], ["S", "2e", 0.9216, 0.25, 0.0705], ["S", "2e", 0.9208, 0.25, 0.6662], ["S", "4f", 0.4929, 0.507, 0.7877]], "relaxed_in": "r²SCAN+rVV10", "starting_structure": "a calculated one from the Alexandria database"}, "values": {"refractive_index_at_long_wavelengths": 2.11, "electronic_permittivity": 4.45, "refractive_index_at_589_nm": 2.18, "refractive_index_at_589_nm_by_polarisation": {"nearly perpendicular to the ab plane": 2.12, "along b": 2.16, "at 3° from a": 2.27}, "birefringence_at_long_wavelengths": 0.127, "birefringence_at_589_nm": 0.157, "abbe_number": 19, "onset_of_direct_absorption_at_1_per_μm_eV": 3.13, "onset_above_band_gap_eV": 0.01, "onset_of_direct_absorption_at_10_per_μm_eV": 4.86, "direct_absorption_at_589_nm_per_μm": 0, "efficiency_of_an_ideal_solar_cell_0.5_μm_thick_by_direct_absorption_percent": 2.1}, "ground_state": {"method": "r²SCAN+rVV10", "program": "dft", "energy_above_hull_meV_per_atom": 28, "magnetic_order": "ferromagnetic", "kind_of_order_is_decided_in_this_method": false}, "notes_on_the_results": {"notes": ["Every transition is moved up by 2.25 eV, which makes the least direct gap 3.13 eV, as in HSE06. That is also its band gap, to within 0.02 eV.", "The transition across r²SCAN+rVV10's least direct gap, at a point near k = (0.14, 0, 0), is forbidden or nearly so: its Kane energy 2|p|²/m is under 0.01 eV. The first transition at that point whose mean Kane energy is 1 eV or more lies 1.97 eV higher.", "Some polarisation reaches 1 per μm at 3.13 eV, but from 3.40 to 3.61 eV none does, and only at 3.78 eV do they all. The first polarisation lies nearly perpendicular to the bc plane and the last at 6° from c, 89° apart. In between, the strongest absorption falls back to 0.00 per μm, at 3.51 eV.", "Up to 10 eV, the mean ε₂, smoothed by 0.1 eV, has peaks of 0.61 at 3.8 eV, 6.5 at 5.8 eV, 6.7 at 6.6 eV and 5.0 at 9.6 eV.", "Sunlight (AM1.5G) offers 1.3 mA/cm² above the band gap of 3.12 eV, of which a film 500 nm thick on a mirror, with no reflection at its front, absorbs 0.8. With only the radiative loss of a perfect absorber with that gap, a film's efficiency would be 2.1%. That is as uncertain as the absorption near the edge.", "The shift exceeds the gap that it corrects, so the strength of the absorption near the edge is uncertain. Where that absorption is strong, the index is uncertain too, even at long wavelengths. In a magnet one shift for all transitions is crude, and those within an ion's own shell, which colour many such crystals, are missing. r²SCAN+rVV10 misplaces the f levels of Ce, so the transitions from or to them are unreliable.", "A weaker band lies below the main absorption, and the onset at 1 per μm may be either's.", "The remaining notes are on the crystal's structure and ground state.", "The magnetic order is undecided, since the lowest states are too close to rank with confidence.", "Beside the open 4f shell of trivalent Ce, the gap in r²SCAN+rVV10 usually opens at the 4f levels, and one of this size was typically a third of HSE06's in our tests."]}, "run_times": {"this_property": ["HSE06 single point with band energies (14 atoms, 24 k-points, bands at 8 k-points, spin-polarised): 15 min on 16 vCPUs (Intel Xeon).", "r²SCAN+rVV10 single point with independent-particle optics, 2 runs (14 atoms, 120 k-points, spin-polarised): 2.4 min (1 k-point for the optics, 56 empty bands) and 14 min (103 empty bands, k·p interpolation between the k-points) on 16 vCPUs (Intel Xeon).", "Together these used 8.5 vCPU-hours."]}}